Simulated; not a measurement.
{"formula": "C10H16O4", "space_group": "P-1", "property": "Bader charges", "method": {"name": "r²SCAN+rVV10, with Bader's analysis of the density", "program": "our DFT code", "known_error": "In our tests on over 100 crystals, our DFT code's and VASP's mean charges of an element differed by 0.01 e in the median, and by about 0.3 e at most, in perchlorates, where our DFT code's match a calculation with all the electrons."}, "notes": ["Sites are numbered by element in the order of the structure's list, and are given only where an element's atoms differ by 0.05 e or more.", "A Bader charge is not an oxidation state: in a salt it's usually smaller, and in an alloy it also counts how the atoms share the space.", "Our own script averages the atoms' charges, and gives any maximum of the density on a bond between two like atoms of a non-metal or metalloid to those atoms.", "The remaining notes are on the crystal's structure and ground state.", "In a crystal of molecules, the gap in r²SCAN+rVV10 was typically 35 to 45% narrower than by G₀W₀ in our tests."], "structure": {"cell": {"a": 6.152, "b": 6.826, "c": 11.084, "alpha": 96.22, "beta": 102.55, "gamma": 99.95}, "sites": [["C", "2i", 0.0257, 0.4574, 0.3326], ["C", "2i", 0.1286, 0.2813, 0.2899], ["C", "2i", 0.1687, 0.7469, 0.1563], ["C", "2i", 0.2066, 0.6492, 0.3762], ["C", "2i", 0.2582, 0.3275, 0.1898], ["C", "2i", 0.2993, 0.7634, 0.0528], ["C", "2i", 0.3268, 0.6998, 0.2726], ["C", "2i", 0.4332, 0.5213, 0.2372], ["C", "2i", 0.4548, 0.2394, 0.8883], ["C", "2i", 0.477, 0.1172, 0.6831], ["H", "2i", -0.0061, 0.1474, 0.2565], ["H", "2i", 0.047, 0.2057, 0.605], ["H", "2i", 0.0521, 0.579, 0.5908], ["H", "2i", 0.0137, 0.6314, 0.1256], ["H", "2i", 0.1092, 0.5184, 0.7432], ["H", "2i", 0.1158, 0.8872, 0.182], ["H", "2i", 0.1419, 0.3411, 0.1024], ["H", "2i", 0.2456, 0.2483, 0.3712], ["H", "2i", 0.2485, 0.022, 0.5243], ["H", "2i", 0.2372, 0.6374, 0.9764], ["H", "2i", 0.3364, 0.6256, 0.4555], ["H", "2i", 0.3464, 0.2064, 0.1688], ["H", "2i", 0.29, 0.9014, 0.0121], ["H", "2i", 0.343, 0.2134, 0.9513], ["H", "2i", 0.4467, 0.501, 0.6788], ["H", "2i", 0.4613, 1.019, 0.3426], ["O", "2i", 0.1189, 0.8166, 0.4202], ["O", "2i", 0.3171, 0.1508, 0.5805], ["O", "2i", 0.3701, 0.0828, 0.7839], ["O", "2i", 0.4347, 0.4284, 0.8519]], "relaxed_in": "r²SCAN+rVV10", "starting_structure": "a measured one from the Crystallography Open Database"}, "values": {"mean_charges_e": {"C": 0.31, "H": 0.1, "O": -1.16}, "charges_of_unlike_sites_e": {"C1": 0.0, "C2": 0.0, "C3": -0.01, "C4": 0.52, "C5": 0.01, "C6": 0.0, "C7": 0.03, "C8": 0.47, "C9": 1.02, "C10": 1.01, "H1": 0.04, "H2": 0.63, "H3": 0.01, "H4": 0.01, "H5": 0.03, "H6": 0.02, "H7": 0.0, "H8": 0.01, "H9": 0.64, "H10": 0.03, "H11": 0.02, "H12": 0.01, "H13": 0.01, "H14": 0.05, "H15": 0.02, "H16": 0.04, "O1": -1.2, "O2": -1.22, "O3": -1.11, "O4": -1.12}, "mean_basin_volumes_Å3": {"C": 7.0, "H": 5.7, "O": 14.4}}, "ground_state": {"method": "r²SCAN+rVV10", "program": "our DFT code", "energy_above_hull_meV_per_atom": 154, "magnetic_order": "none"}, "notes_on_the_results": {"notes": ["The remaining notes are on the crystal's structure and ground state.", "Its volume ends 7% smaller than in the measured structure from which it began. The calculation leaves out thermal and zero-point expansion."]}, "run_times": {"this_property": ["Our DFT code, r²SCAN+rVV10 single point with Bader charges (60 atoms, 108 k-points): 22 s on 16 vCPUs (AMD EPYC)."]}}